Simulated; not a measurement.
{"formula": "GdTaO4", "space_group": "I4_1/a", "property": "Bader charges", "method": {"name": "r²SCAN, with Bader's analysis of the density", "program": "our DFT code", "known_error": "In our tests on over 100 crystals, our DFT code's and VASP's mean charges of an element differed by 0.01 e in the median, and by about 0.3 e at most, in perchlorates, where our DFT code's match a calculation with all the electrons."}, "notes": ["A Bader charge is not an oxidation state: in a salt it's usually smaller, and in an alloy it also counts how the atoms share the space.", "Our own script averages the atoms' charges, and gives any maximum of the density on a bond between two like atoms of a non-metal or metalloid to those atoms.", "The values leave out spin–orbit coupling.", "The remaining notes are on the crystal's structure and ground state.", "In a wide-gap oxide of Ti, V, Nb, Ta, Mo or W, the gap in r²SCAN is typically 0 to 15% below the measured edge of absorption, by our tests.", "r²SCAN can choose the wrong magnetic order, or give one to a crystal that really has none."], "values": {"mean_charges_e": {"Gd": 2.25, "Ta": 2.91, "O": -1.29}, "mean_basin_volumes_Å3": {"Gd": 13.7, "Ta": 10.0, "O": 13.2}}, "structure": {"origin_choice": 2, "cell": {"a": 5.25, "c": 11.115}, "sites": [["Gd", "4a", 0, 0.25, 0.125], ["Ta", "4b", 0, 0.25, 0.625], ["O", "16f", 0.175, 0.0033, 0.7146]], "relaxed_in": "r²SCAN", "starting_structure": "a guess, made by putting other elements into another crystal's structure, and relaxing or resizing it with learned potentials"}, "ground_state": {"method": "r²SCAN", "program": "our DFT code", "energy_above_hull_meV_per_atom": 16, "magnetic_order": "antiferromagnetic"}, "notes_on_the_results": {"notes": ["The remaining notes are on the crystal's structure and ground state.", "The crystal lies 16 meV per atom above another structure of this formula, one from the Materials Project in space group P2/c."]}, "run_times": {"this_property": ["Our DFT code, r²SCAN single point with Bader charges (12 atoms, 245 k-points, spin-polarised): 52 s on 4 vCPUs (AMD EPYC)."]}}